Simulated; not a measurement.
{"formula": "Fr2CuNbS4", "space_group": "Fddd", "property": "relaxed structure and formation energy", "method": {"name": "r²SCAN+rVV10", "program": "dft", "known_error": "On compounds with a large volume per atom in our tests, it missed measured formation enthalpies by 0.06 eV per atom and volumes by 1.7% on average."}, "notes": ["A learned potential took the relaxation's first steps, and DFT finished it. No distortion of lower symmetry was looked for, except any that an order of spins or orbitals brings, so the crystal may be unstable against one.", "The values with spin–orbit coupling rest on a further run, with no atom moved. All the others leave it out.", "The hull is built from a list of measured and predicted phases of these elements, in the same method. Most of those were relaxed by a learned potential and then loosely by DFT, which in a few left the potential's cell as it was.", "Our list of phases has no other structure of this formula, so none was compared.", "Nearly all the compounds of Fr from which the hull is built are copies of like elements' compounds, so a missing competing phase is likelier than usual.", "Francium has no stable isotope, so this crystal is radioactive.", "r²SCAN+rVV10 puts Cu's and Ag's filled d levels too high, so such a compound's gap is typically 0.6 to 1.1 eV too narrow, and can close."], "values": {"formation_energy_eV_per_atom": -1.262, "energy_above_hull_meV_per_atom": 0, "band_gap_eV": 1.9, "gap_is_direct": false, "least_direct_gap_eV": 2.33, "density_g_per_cm3": 4.9, "volume_Å3_per_atom": 30.96, "magnetic_order": "none", "formation_energy_with_spin_orbit_eV_per_atom": -1.264, "band_gap_with_spin_orbit_eV": 1.9, "least_direct_gap_with_spin_orbit_eV": 2.32, "dimensions_of_bonding": 3, "is_polar": false, "nearest_neighbours_Å": {"Nb–S": 2.29, "Cu–S": 2.32, "Fr–S": 3.63}, "neighbours": {"Fr": "8 S (4 at 3.63, 2 at 3.66 and 2 at 3.85 Å)", "Cu": "4 S at 2.32 Å and 2 Nb at 2.80 Å [CuS₄ tetrahedron, angles 104 to 114°]", "Nb": "4 S at 2.29 Å and 2 Cu at 2.80 Å [NbS₄ tetrahedron, angles 106 to 113°]", "S": "1 Nb at 2.29 Å, 1 Cu at 2.32 Å (Nb–S–Cu 75°) and 4 Fr (2 at 3.63, 1 at 3.66 and 1 at 3.85 Å)"}, "lowest_mixture_of_other_formulas": [{"formula": "Fr3NbS4", "space_group": "Pnma", "share_of_atoms": 0.667, "formation_energy_eV_per_atom": -1.467, "structure_is_by_analogy": true}, {"formula": "Cu3NbS4", "space_group": "P-43m", "share_of_atoms": 0.333, "formation_energy_eV_per_atom": -0.69, "structure_is_from": "the Materials Project"}], "energy_above_that_mixture_meV_per_atom": -55}, "structure": {"origin_choice": 2, "cell": {"a": 5.599, "b": 14.327, "c": 24.699}, "sites": [["Fr", "16g", 0.125, 0.125, 0.3005], ["Cu", "8a", 0.125, 0.125, 0.125], ["Nb", "8b", 0.125, 0.125, 0.625], ["S", "32h", 0.121, 0.2829, 0.8236]], "relaxed_in": "r²SCAN+rVV10", "before_relaxation": {"source": "a guess, made by putting other elements into another crystal's structure, with its cell estimated from like compounds, by learned potentials and a fit to DFT's volumes", "space_group": "Fddd", "origin_choice": 2, "cell": {"a": 5.635, "b": 14.506, "c": 25.134}, "sites": [["Fr", "16g", 0.125, 0.125, 0.301], ["Cu", "8a", 0.125, 0.125, 0.125], ["Nb", "8b", 0.125, 0.125, 0.625], ["S", "32h", 0.1212, 0.2829, 0.8235]]}}, "notes_on_the_results": {"notes": ["Through its 4 S, Cu shares edges with 2 Nb. Through its 4 S, Nb shares edges with 2 Cu. That count leaves out Fr.", "The formation energy is relative to bcc Fr (a calculated form, as the solid has never been made), fcc Cu, bcc Nb and orthorhombic S₈.", "The relaxed crystal is itself among the listed phases, one built by analogy with a form of Cs₂CuNbS₄.", "No moments survive from a start with parallel spins.", "The band gap is indirect, from a point near k = (0.54, 0, 0) to Γ. The least direct gap lies at a point near k = (0.53, 0, 0). Here k is in the reciprocal axes of the conventional cell."]}, "run_times": {"relaxation_and_ground_state": ["The learned potential PET-MAD, first guess at the structure, which DFT may not use (16 atoms): 11 s on 4 vCPUs (AMD EPYC).", "r²SCAN+rVV10 single point, 2 runs (16 atoms, 20 k-points): 86 s and 2.9 min (spin-polarised) on 4 vCPUs (Intel Xeon).", "r²SCAN+rVV10 single point (16 atoms, 80 k-points): 53 s on 16 vCPUs (Intel Xeon).", "r²SCAN+rVV10 relaxation (16 atoms, 20 k-points, 6 steps): 1.7 min on 16 vCPUs (Intel Xeon).", "r²SCAN+rVV10 single point with band energies, 2 runs (16 atoms, 20 k-points): 38 s (bands at 45 k-points) and 38 s (bands at 15 k-points) on 16 vCPUs (Intel Xeon).", "r²SCAN+rVV10 single point with band energies (16 atoms, 20 k-points, bands at 12 k-points): 1.7 min on 4 vCPUs (Intel Xeon).", "r²SCAN+rVV10+SOC single point with band energies (16 atoms, 20 k-points, bands at 12 k-points): 3.9 min on 16 vCPUs (Intel Xeon).", "Together these used 2.5 vCPU-hours."]}}